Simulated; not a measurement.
{"material": "amorphous Sb₆Te₆₉S₂₅", "family": "selector and phase-change alloys", "design": {"base": "Te", "second": "Sb", "second_percent": 6, "third": "S", "third_percent": 25, "fourth": null, "fourth_percent": 0}, "nominal_atomic_percent": {"S": 25.0, "Sb": 6.0, "Te": 69.0}, "method": "One cell of this glass. A learned potential (a NEP) made a melt of about 100 atoms at 1400 K. The DFT code then cooled it on r²SCAN+rVV10's own forces, from 1200 to 300 K at 14 K/ps under 0.3 GPa, at Γ, with large-core PAW datasets, a cutoff of 300 eV, a smearing of 0.15 eV, steps of 7 fs and a loose convergence of the electrons. It then relaxed the atoms and the volume at 0 K, with its usual datasets. One cell's values scatter about the glass's. The load was chosen to bring six trial glasses near their measured densities when a learned potential cooled them. So fast a quench leaves more disorder than a real glass has, and the composition may really crystallise or unmix. The DFT code calculated the cells in r²SCAN+rVV10 at Γ, without spin. A cell counts as relaxed if no force is over 0.15 eV/Å. A learned potential proposes how the ions follow a strain or a field, and directions in which it slides are pinned. That can leave one cell's modulus a fifth too high. The moduli are Voigt's averages, an upper bound. Neighbours are counted within 0.4 Å of the sum of their covalent radii but not across four-membered rings, and their means are over the atoms. The mean bond length averages each kind of bond's median. The formation energy is from the elements' crystals, in the same build and at the same cutoff but on their own k-meshes, with no correction. The electrons' responses are plain r²SCAN's. ε∞ and the Born charges are by perturbation theory, on a shifted 2×2×2 mesh. The spectrum is the DFT code's, of independent electrons on a 2×2×2 mesh, with the empty bands raised by HSE06's shift. Tauc's line is fitted where α is 100,000 to 400,000 per cm. The index is at 1550 nm, from that spectrum alone. The index leaves out the defects' absorption, below the Tauc gap or under 0.25 eV in r²SCAN. From that cut up to the foot of the range of Tauc's fit, or to 0.2 eV above the cut if that is higher, ε₂ is capped by a curve of Tauc's form, (1 − cut/E)², which is scaled to meet the spectrum there, so that ε₂ falls to zero with no step. That shape is a choice. The cut, and the share of ε₂ that the cap keeps, are the whole glass's. A nearly gapless cell's index can be a fifth from the others'. In plain r²SCAN this cell's gap is 0.38 eV at Γ, but 0.20 eV on the spectrum's mesh, so a gap at Γ overstates its band gap.", "check_against_measurements": "None of these values has been checked against measurements.", "atoms_in_the_cell": {"S": 25, "Sb": 6, "Te": 69}, "density_g_per_cm3": 5.022, "youngs_modulus_gpa": null, "mean_coordination": 2.3, "mean_bond_length_angstrom": 2.675, "formation_energy_ev_per_atom": 0.086, "refractive_index": 3.878, "tauc_gap_ev": 0.89, "bulk_modulus_gpa": null, "shear_modulus_gpa": null, "hse06_gap_between_levels_at_gamma_ev": 0.576, "failures": ["It gave no response to a field. Its gap in r²SCAN is under 0.25 eV, at Γ or on a 2×2×2 mesh, which is too narrow for a response to a field."], "structure_relaxed_by_dft": {"cubic_cell_side_angstrom": 15.063, "positions_angstrom": {"S": [[10.307, 1.885, 1.23], [13.362, 14.553, 14.865], [12.955, 8.169, 5.593], [3.2, 14.583, 4.939], [7.58, 5.61, 10.037], [0.232, 11.206, 7.114], [1.624, 0.617, 0.807], [2.921, 6.868, 14.916], [8.303, 9.011, 9.46], [3.362, 7.266, 3.793], [12.695, 6.895, 7.108], [8.936, 12.018, 7.864], [11.562, 2.166, 13.136], [9.974, 2.448, 10.183], [6.341, 2.756, 12.515], [4.436, 2.413, 3.009], [11.695, 2.902, 11.218], [10.331, 5.372, 15.006], [6.495, 13.219, 3.492], [3.659, 14.536, 12.774], [0.648, 1.582, 3.964], [13.424, 10.655, 13.718], [10.314, 12.025, 10.663], [10.155, 2.299, 4.761], [3.418, 3.443, 10.515]], "Sb": [[9.551, 3.079, 14.337], [0.825, 14.829, 5.595], [3.323, 1.448, 14.249], [8.423, 14.584, 2.905], [6.324, 7.698, 10.036], [7.912, 11.312, 10.25]], "Te": [[5.88, 1.179, 10.74], [14.835, 4.729, 9.695], [10.073, 3.973, 3.004], [4.597, 10.604, 5.771], [12.066, 11.307, 6.138], [6.708, 2.479, 8.418], [8.721, 8.347, 1.54], [6.738, 4.583, 5.494], [3.106, 9.721, 9.305], [11.481, 8.923, 10.369], [0.724, 12.767, 11.051], [6.63, 8.806, 4.724], [13.557, 1.551, 7.841], [4.095, 3.397, 5.225], [11.981, 10.836, 2.366], [10.718, 8.026, 4.011], [14.682, 10.315, 3.138], [2.548, 12.177, 7.55], [13.387, 14.064, 11.231], [5.74, 6.903, 6.661], [9.094, 5.837, 11.945], [2.488, 14.863, 10.659], [11.927, 9.376, 0.004], [1.796, 6.178, 8.508], [0.125, 9.087, 8.19], [4.295, 11.163, 11.485], [9.917, 0.002, 10.041], [12.854, 14.031, 8.512], [7.186, 0.835, 0.755], [10.163, 12.666, 13.003], [3.83, 8.939, 13.334], [0.768, 5.575, 5.122], [2.651, 7.423, 11.069], [5.326, 10.528, 1.08], [8.184, 10.391, 13.193], [4.528, 4.469, 12.429], [0.687, 2.119, 12.455], [3.926, 4.263, 1.532], [14.459, 1.447, 0.075], [14.116, 9.481, 10.767], [1.094, 12.486, 2.614], [9.728, 5.812, 5.326], [2.332, 8.906, 5.218], [4.399, 4.343, 8.478], [7.02, 12.752, 6.577], [11.527, 6.132, 10.745], [1.278, 1.404, 7.832], [2.239, 8.179, 1.719], [7.945, 1.335, 5.062], [7.607, 11.045, 2.579], [0.703, 9.984, 14.306], [8.12, 14.653, 12.2], [13.368, 1.787, 3.344], [6.079, 12.33, 14.19], [6.345, 4.705, 0.295], [1.473, 12.495, 14.863], [4.545, 0.758, 6.573], [11.157, 13.817, 5.412], [6.5, 6.902, 2.266], [4.792, 14.542, 0.887], [9.611, 10.019, 5.919], [12.73, 5.355, 14.503], [12.519, 14.251, 2.998], [13.863, 6.877, 1.383], [0.225, 4.743, 2.542], [6.494, 7.938, 12.984], [5.161, 13.469, 8.522], [13.545, 4.671, 6.355], [0.539, 4.888, 12.419]]}}, "notes_on_the_results": {"why_null": "Values of youngs_modulus_gpa, bulk_modulus_gpa and shear_modulus_gpa that aren't known to be sound are left out."}, "run_times": ["melt and quench on a learned NEP in LAMMPS, and an anneal on PET-MAD-S 1.6, of which only 4 hot melts are used here, 6 runs (100 atoms): 901 to 1,038 s each on 4 vCPUs (AMD EPYC).", "r²SCAN+rVV10 dynamics in the DFT code, for one of a quench's four stages, 16 runs (100 atoms): 265 to 401 s each on one H100.", "r²SCAN+rVV10 relaxation, 4 runs (100 atoms): 87 to 172 s each on 8 vCPUs (AMD EPYC).", "r²SCAN optical spectrum and HSE06 levels in the DFT code, 4 runs (100 atoms): 179 to 397 s each on 16 vCPUs (AMD EPYC, Intel Xeon).", "r²SCAN+rVV10 elastic constants in the DFT code, with the ions' moves proposed by the learned potential PET-MAD-S 1.6, 4 runs (100 atoms): 191 to 393 s each on 16 vCPUs (AMD EPYC, Intel Xeon).", "r²SCAN response to a field in the DFT code (100 atoms): 25 s on one H100.", "r²SCAN+rVV10 force constants in the DFT code, along moves proposed by the learned potential PET-MAD-S 1.6 (100 atoms): 143 s on 16 vCPUs (AMD EPYC)."]}